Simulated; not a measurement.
{"formula": "FeB2", "space_group": "Pmmn", "property": "magnetocrystalline anisotropy and orbital moments", "method": {"name": "r²SCAN with spin–orbit coupling, in the projected form, by second variation, summed by tetrahedra", "program": "dft", "known_error": "On 20 ferromagnetic metals in our tests, given their measured structures and orders, it had the measured easy direction for 16 and the anisotropy constant within a factor of two for 10, but another order can reverse its sign. r²SCAN has no unique form for spins that can tilt. On 60 random magnets with small cells, in the DFT code but with smearing, older PAW data and coarser k-meshes, the spin–orbit part in its multicollinear form, which we trust less, differed from the projected form's by a median of 21%, and had the other sign for 6. In the projected form, second variation came within 10% of self-consistent runs for 56 of the 58 of those that had both."}, "notes": ["The anisotropy is for 0 K, and includes the dipolar energy. We haven't tested the orbital moments against measurements.", "The remaining notes are on the crystal's structure and ground state.", "r²SCAN puts the magnetic metals Cr, Fe and Co too low in energy beside many of their compounds, so one that has been made can seem unstable, most of all where that element is among its competing phases."], "caution": "The crystal's structure or ground state is in some doubt; see the notes after the results.", "structure": {"origin_choice": 2, "cell": {"a": 2.799, "b": 4.355, "c": 3.737}, "sites": [["Fe", "2a", 0.25, 0.25, 0.1511], ["B", "4e", 0.25, 0.0439, 0.6426]], "relaxed_in": "r²SCAN", "starting_structure": "a calculated one from the Alexandria database"}, "values": {"anisotropy_constant_MJ_per_m3": 0.064, "anisotropy_energy_meV_per_magnetic_atom": 0.0092, "easy_axis": "a", "hard_axis": "c", "direction_is_clear_of_the_k_point_error": true, "orbital_moments_μB": {"spins along a": {"Fe": 0.004}, "spins along b": {"Fe": 0.004}}}, "ground_state": {"method": "r²SCAN", "program": "dft", "energy_above_hull_meV_per_atom": 65, "magnetic_order": "antiferromagnetic"}, "notes_on_the_results": {"notes": ["In the calculated order, spins are parallel out to 2.80 Å, and opposed in all of the Fe–Fe pairs at 2.82 Å and in none at 3.67 Å. The real crystal's pattern can be another.", "Spin–orbit coupling is added to the collinear state by second variation. In r²SCAN the spin moments within atomic spheres are Fe ±0.47 μB.", "The easiest direction is a. Spins along b cost 0.0092 meV per magnetic atom more, and along c, the hardest, 0.0226. The barrier between the first two is K = 0.064 MJ/m³, to within about 0.004 from the k-points and how they are summed.", "In meV per magnetic atom, the energy along b less that along a is made of +0.0063 from spin–orbit coupling in second variation with smearing, +0.0012 from removing the smearing and +0.0016 from the dipolar fields between the atoms (without a sample's shape). Half the change in each element's spin–orbit energy is Fe +0.0060, B +0.0001. That splits what two elements cause together equally between them, and would add up to the first part if second order were exact.", "Orbital moments are means over a site's atoms, projected on orthogonalised (Löwdin) atomic orbitals, in second variation, and positive where parallel to the atom's spin.", "The dipolar part is summed over the spin density of the run without spin–orbit coupling. It leaves out each atom's field on itself, taking an atom to be all the points that lie nearest to it.", "In its projected form, r²SCAN sees the spin density only along the direction that is being tested, so a tilt of the spins away from that direction has no exchange field.", "The finest k-mesh has 3,920 points. The directions' energies are summed on it by tetrahedra, which have no smearing but converge more slowly with the k-mesh. The density, the spin and orbital moments and the elements' shares have a Gaussian smearing of 0.1 eV. The PAW data and the cutoff, of 561 eV, are the defaults of the DFT code.", "The remaining notes are on the crystal's structure and ground state.", "Another structure of this formula, one from the Materials Project in space group Pnma, lies 25 meV per atom below the crystal.", "DFT often gives a metal weak moments that the real one lacks, so this one's may not be real."]}, "run_times": {"this_property": ["r²SCAN single point (12 atoms, 490 k-points, spin-polarised): 13 s on 4 vCPUs (Intel Xeon).", "NumPy and SciPy, dipolar sum over the spin density: 3 s on 4 vCPUs (Intel Xeon).", "r²SCAN single point with force-theorem magnetic anisotropy, continued from the converged state (12 atoms, 490 k-points, 3,920-point k-mesh for the non-self-consistent bands, spin-polarised): 3.4 min on 4 vCPUs (Intel Xeon).", "Together these used 15 vCPU-minutes."]}}